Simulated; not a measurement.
{"formula": "Sc6MnAl2", "space_group": "P-62m", "property": "magnetic moments under pressure", "method": {"name": "r²SCAN, from cells of slightly less and more volume with the shape and atoms relaxed, at 0 K", "program": "dft", "known_error": "In our tests of r²SCAN on three strongly magnetic metals, the net moment's fall with pressure was within 12% of the measured one in two of them, but three times too small in YFe₂, and in 29 crystals whose d ln m/d ln V was 1 or more, another meta-GGA found no magnetic order in half, and typically differed by a factor of two in the rest."}, "notes": ["The remaining notes are on the crystal's structure and ground state.", "r²SCAN can give a metal moments that are too large, or that the real one lacks, and can choose the wrong order."], "values": {"log_moment_slope_with_log_volume": 1.71, "hydrostatic_bulk_modulus_GPa": 65.4}, "structure": {"cell": {"a": 8.118, "c": 3.419}, "sites": [["Sc", "3f", 0.385, 0, 0], ["Sc", "3g", 0.7307, 0, 0.5], ["Mn", "1a", 0, 0, 0], ["Al", "2d", "1/3", "2/3", 0.5]], "relaxed_in": "r²SCAN", "starting_structure": "a calculated one from the Alexandria database"}, "ground_state": {"method": "r²SCAN", "program": "dft", "energy_above_hull_meV_per_atom": 57, "magnetic_order": "ferromagnetic"}, "notes_on_the_results": {"notes": ["With 2% less and more volume (steps of 0.02 in ln V), and the shape and atoms relaxed, in the same magnetic order, the pressure changes by +1.37 and −1.25 GPa, which is a bulk modulus of 65.4 GPa. Each 1% of volume changes a by 0.24% and c by 0.52%.", "The integral of the spin density's size, which is 0.79 μB per atom, changes by −2.98% when squeezed and by +3.87% when stretched, so d ln m/d ln V is 1.71. The net moment changes by +0.139 and −0.205 μB per formula unit."]}, "run_times": {"this_property": ["r²SCAN relaxation in a fixed cell, 7 runs (9 atoms, 540 k-points, spin-polarised): from 38 s (1 step) to 74 s (4 steps) on 16 vCPUs (Intel Xeon), summing to 6.1 min."]}}